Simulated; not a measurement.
{"formula": "La2CuGaSe5", "space_group": "Cmc2_1", "property": "point defect", "of": {"defect": "Se vacancy", "site": ["Se", "4a", 0, 0.3136, 0.3373]}, "method": {"name": "HSE06 supercell at one k-point, with the atoms held where r²SCAN+rVV10 left them after a search in PBEsol, and corrected for its size", "program": "VASP 6.6.1, with our DFT code for the band gap and the permittivities, and pydefect 0.10.1 for the correction", "known_error": "Seven anion vacancies' levels were 0.5 eV from measured ones on average."}, "notes": ["The remaining notes are on the crystal's structure and ground state.", "r²SCAN+rVV10 puts Cu's and Ag's filled d levels too high, so such a compound's gap is typically 0.6 to 1.1 eV too narrow, and can close."], "values": {"host_band_gap_eV": 1.4, "stable_charges": [2, 0], "transition_levels": [{"charges": "+2/0", "above_valence_band_eV": 0.92, "below_conduction_band_eV": 0.48}]}, "structure": {"cell": {"a": 4.085, "b": 17.989, "c": 11.919}, "sites": [["La", "4a", 0, 0.1174, 0], ["La", "4a", 0, 0.1323, 0.3838], ["Cu", "4a", 0, 0.2457, 0.6018], ["Ga", "4a", 0, 0.4259, 0.2312], ["Se", "4a", 0, 0.0434, 0.6251], ["Se", "4a", 0, 0.2933, 0.0264], ["Se", "4a", 0, 0.3136, 0.3373], ["Se", "4a", 0, 0.3614, 0.6894], ["Se", "4a", 0, 0.4992, 0.903]], "relaxed_in": "r²SCAN+rVV10", "starting_structure": "a calculated one from the Alexandria database"}, "ground_state": {"method": "r²SCAN+rVV10", "program": "our DFT code", "energy_above_hull_meV_per_atom": 43, "magnetic_order": "none"}, "notes_on_the_results": {"notes": ["Charges from +2 to −4 were calculated, in a supercell of 54 atoms whose images lie 10.9 Å apart. There, at one mean-value k-point, away from Γ, VASP relaxed 15 defect structures with PBEsol, and then, with r²SCAN+rVV10, the best at each charge that the defect held. A relaxation stops, often at its first step in the second functional, once it is predicted to gain under 4 meV more in the first or 8 meV in the second, and that gain is counted. One that runs out of steps may have up to 50 meV left. The size correction (after Kumagai and Oba) uses a static permittivity of 16.7 to 18.6 by axis. Of three sites it is on the one that is lowest at a charge of +2, by 0.09 and 0.24 eV in PBEsol. Its other charges were started only there, and on another site its levels may differ. Of the five sites that Se has, only three were calculated.", "VASP then ran HSE06 on four of the defect's structures and on the perfect cell, with the atoms held. Those are the states that were stable in r²SCAN or might become so, and the hybrid hasn't tested any other charge. The valence-band top is the perfect cell's highest level, moved by r²SCAN's step from its k-point to the true top, and the gap of 1.4 eV is HSE06's by our DFT code.", "As the Fermi level rises through the gap, the defect's charge goes from +2 to 0. (+2/0) lies 0.92 eV above the valence-band top and 0.48 eV below the conduction-band bottom. It takes more than one electron at once (negative U), and there the charge +1 lies 0.26 eV higher. No negative state was found to be stable in the gap.", "Counting from the valence-band top, the study from r²SCAN+rVV10's energies, in the same gap, has (+2/0) at 0.78 eV.", "At a charge of +2, its nearest Ga (at first 2.38 Å away) moves about 0.3 Å outwards. At a charge of 0, its nearest Ga (at first 2.38 Å away) moves about 0.7 Å inwards.", "Much of the conduction-band bottom lies on La, whose 4f levels r²SCAN+rVV10 misplaces, so the defect's levels are less sure than usual. Not every starting structure settled in the search for a distortion that traps an electron at a charge of +2, so a lower state at a charge of +1 may have been missed."]}, "run_times": {"this_property": ["Our DFT code, r²SCAN single point, 2 runs (18 atoms): 20 s (24 k-points) and 55 s (120 k-points) on 4 vCPUs (AMD EPYC).", "Our DFT code, r²SCAN single point with band energies (18 atoms, 81 k-points, bands at 86 k-points): 35 s on 16 vCPUs (AMD EPYC).", "Our DFT code, r²SCAN single point with band energies, 2 runs (18 atoms, 81 k-points, bands at 4 k-points): 42 to 49 s each on 4 vCPUs (AMD EPYC).", "Our DFT code, HSE06 single point (18 atoms, 60 k-points): 5.3 min on 32 vCPUs (AMD EPYC).", "Our DFT code, r²SCAN DFPT Γ-point phonons, permittivity and Born charges with their ground state (18 atoms, 81 k-points, 192-point k-mesh for the density and further k-points of its own for the field's response): 5.6 min on 16 vCPUs (AMD EPYC).", "pydefect, finite-size charge corrections, 23 runs: 2 to 3 s each on 4 vCPUs, summing to 56 s.", "Its runs, timed or not, include those on the perfect crystal, and the semilocal search for the defect's structures."]}}